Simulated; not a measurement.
{"formula": "NaMg3Al6Si6O18(BO3)3(OH)4", "space_group": "R3m", "property": "refractive index and optical absorption", "method": {"name": "r²SCAN by independent particles, moved to HSE06's gap, without excitons, local fields, phonons or spin–orbit coupling", "program": "dft", "known_error": "In our tests on 54 crystals with direct gaps over 1.2 eV, it missed the refractive index measured below the gap by 3% on average, while Abbe numbers were about a quarter too high, and absorption near the edge was often only half the measured."}, "notes": ["The onsets share the error of HSE06's gap. In our tests on 19 crystals other than halides to which it gave over 6 eV, HSE06 missed the measured gap, mostly an edge of absorption, by 0.65 eV on average, and was usually too narrow.", "The remaining notes are on the crystal's structure and ground state.", "The gap in r²SCAN is typically 20 to 30% too narrow, by our tests."], "values": {"refractive_index_at_long_wavelengths": 1.59, "electronic_permittivity": 2.54, "refractive_index_at_589_nm": 1.6, "birefringence_at_long_wavelengths": 0.004, "birefringence_at_589_nm": 0.004, "abbe_number": 89, "onset_of_direct_absorption_at_1_per_μm_eV": 7.57, "onset_above_band_gap_eV": 0.77, "onset_of_direct_absorption_at_10_per_μm_eV": 9.15, "direct_absorption_at_589_nm_per_μm": 0, "efficiency_of_an_ideal_solar_cell_0.5_μm_thick_by_direct_absorption_percent": 0.0}, "measured": ["Measured: refractive index 1.65 (dravite, at 589 nm, single value).", "Measured: size of the birefringence 0.018 (dravite, single crystal, at 589 nm, brown natural gem tourmaline).", "Measured: size of the birefringence 0.018 (dravite tourmaline)."], "structure": {"cell": {"a": 15.968, "c": 7.185}, "sites": [["Na", "3a", 0, 0, 0.0007], ["Mg", "9b", 0.0632, 0.9368, 0.6303], ["Al", "18c", 0.0352, 0.405, 0.3109], ["H", "3a", 0, 0, 0.3476], ["H", "9b", 0.1346, 0.8654, 0.8797], ["Si", "18c", 0.0018, 0.1923, 0.259], ["B", "9b", 0.2233, 0.7767, 0.47], ["O", "3a", 0, 0, 0.4801], ["O", "9b", 0.0925, 0.9075, 0.1688], ["O", "9b", 0.1351, 0.8649, 0.7453], ["O", "9b", 0.2405, 0.7595, 0.8562], ["O", "9b", 0.2716, 0.7284, 0.4459], ["O", "18c", 0.0093, 0.1984, 0.4809], ["O", "18c", 0.0483, 0.3811, 0.8422], ["O", "18c", 0.1228, 0.3952, 0.4809]], "relaxed_in": "r²SCAN", "starting_structure": "a calculated one from the Materials Cloud three-dimensional crystals database, as copied in the data set Massive Atomic Diversity"}, "ground_state": {"method": "r²SCAN", "program": "dft", "energy_above_hull_meV_per_atom": 0, "magnetic_order": "none"}, "notes_on_the_results": {"notes": ["Every transition is moved up by 1.19 eV, which makes the least direct gap 7.01 eV, as in HSE06. The band gap in HSE06 is 6.80 eV, and without phonons nothing is absorbed between the two.", "The transition across r²SCAN's least direct gap, at Γ, is forbidden or nearly so: its Kane energy 2|p|²/m is under 0.01 eV. The first transition at that point whose mean Kane energy is 1 eV or more lies 0.54 eV higher.", "Direct absorption that is under 1 per μm, but can still matter in a thick piece, begins at the least direct gap of 7.01 eV.", "Some polarisation reaches 1 per μm at 7.56 eV, and at 7.94 eV all of them do, a spread of 0.39 eV. By axis, it is first reached at 7.56 eV across c and 7.94 eV along c.", "Up to 14 eV, the mean ε₂, smoothed by 0.1 eV, has a peak of 2.9 at 13.6 eV."]}, "run_times": {"this_property": ["HSE06 single point with band energies (54 atoms, 3×3×3 k-mesh, bands at 3 k-points): 2.0 min on 16 vCPUs (AMD EPYC).", "r²SCAN single point with independent-particle optics, 2 runs (54 atoms, 36 k-points): 26 s (1 k-point for the optics, 94 empty bands) and 8.7 min (137 empty bands, k·p interpolation between the k-points) on 16 vCPUs (AMD EPYC).", "Together these used 3.0 vCPU-hours."]}}